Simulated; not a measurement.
{"formula": "CsWOBr4", "space_group": "C2", "property": "refractive index and optical absorption", "method": {"name": "r²SCAN+U+rVV10 by independent particles, moved to HSE06's gap, without excitons, local fields, phonons or spin–orbit coupling", "program": "dft", "known_error": "We have no test on magnets, and in our tests on 54 other crystals with direct gaps over 1.2 eV, it missed the refractive index measured below the gap by 3% on average."}, "notes": ["In a magnet one shift for all transitions is crude, and those within an ion's own shell, which colour many such crystals, are missing. If p, d or f levels of W form a band edge, spin–orbit coupling mixes them, which can brighten a weak or forbidden transition, though not one that parity forbids, and can shrink the spread between polarisations.", "Spin–orbit coupling, which is left out, may change the gap and this spectrum.", "The onsets share the error of HSE06's gap. In our one test on a magnet of a 4d or 5d metal HSE06's gap was about 2 eV wider than the measured one, and in 44 magnetic insulators of 3d metals it missed by 0.7 eV on average.", "The remaining notes are on the crystal's structure and ground state.", "The magnetic orders were compared without spin–orbit coupling, which is strong on W, and can change which is lowest.", "r²SCAN+U+rVV10 can choose the wrong magnetic order, or give one to a crystal that really has none.", "A U can give moments to a compound with one d electron that really has none, as it does the metal SrVO₃, and VO₂, whose ions really pair."], "caution": "Some of these results are doubtful; see the notes after them.", "values": {"refractive_index_at_long_wavelengths": 2.12, "electronic_permittivity": 4.48, "refractive_index_at_589_nm": 2.3, "refractive_index_at_589_nm_by_polarisation": {"along b": 2.18, "at 43° from c": 2.33, "at 22° from a": 2.39}, "birefringence_at_long_wavelengths": 0.132, "birefringence_at_589_nm": 0.207, "abbe_number": null, "onset_of_direct_absorption_at_1_per_μm_eV": 2.41, "onset_above_band_gap_eV": 0.64, "onset_of_direct_absorption_at_10_per_μm_eV": 2.99, "direct_absorption_at_589_nm_per_μm": 0.43, "efficiency_of_an_ideal_solar_cell_0.5_μm_thick_by_direct_absorption_percent": 14.5}, "structure": {"cell": {"a": 13.082, "b": 3.942, "c": 8.457, "beta": 110.6}, "sites": [["Cs", "2a", 0, 0, 0], ["W", "2b", 0, 0.5757, 0.5], ["O", "2b", 0, 0.0185, 0.5], ["Br", "4c", 0.1386, 0.496, 0.3592], ["Br", "4c", 0.1522, 0.5035, 0.7858]], "relaxed_in": "r²SCAN+U+rVV10 (U = 3 eV on W)", "starting_structure": "a calculated one, made by putting other elements into a structure from the Materials Project or the Crystallography Open Database and relaxing it with the learned potential PET-OMat"}, "ground_state": {"method": "r²SCAN+U+rVV10", "program": "dft", "energy_above_hull_meV_per_atom": 34, "magnetic_order": "antiferromagnetic", "kind_of_order_is_decided_in_this_method": false}, "notes_on_the_results": {"notes": ["Every transition is moved up by 0.10 eV, which makes the least direct gap 1.77 eV, as in HSE06. That is also its band gap.", "The transition across r²SCAN+U+rVV10's least direct gap is weak: its Kane energy 2|p|²/m is 0.01 eV, as a mean over polarisations. No transition at that point up to 3.0 eV higher has a mean Kane energy of 1 eV.", "Direct absorption that is under 1 per μm, but can still matter in a thick piece, begins at the least direct gap of 1.77 eV.", "Some polarisation reaches 1 per μm at 2.25 eV, and at 2.71 eV all of them do, a spread of 0.46 eV. The first polarisation lies at 12° from a and the last along b, 90° apart. In between, the strongest absorption falls back to 1.7 per μm, at 2.40 eV.", "Up to 9 eV, the mean ε₂, smoothed by 0.1 eV, has 5 peaks, of which the lowest in energy and the most prominent are 2.9 at 3.5 eV, 2.8 at 5.2 eV, 4.8 at 6.6 eV and 4.3 at 7.8 eV.", "Light of 589 nm lies above the direct gap, so the index there is the real part of a complex one, which we haven't tested and which can change fast with the wavelength. The mean index rises by 0.2124 from 656 to 486 nm, for an Abbe number of 6.1, which doesn't count, since the crystal absorbs at or near those wavelengths.", "Sunlight (AM1.5G) offers 20.5 mA/cm² above the band gap of 1.77 eV, of which a film 500 nm thick on a mirror, with no reflection at its front, absorbs 10.9. With only the radiative loss of a perfect absorber with that gap, a film's efficiency would be 14.5%.", "The remaining notes are on the crystal's structure and ground state.", "The crystal's strongest bonds, judged by their lengths, formed layers before its relaxation, and now form a three-dimensional network.", "The magnetic order is undecided, since the lowest states are too close to rank with confidence.", "The gap depends on the order: in r²SCAN+U+rVV10 and on the same k-points, another state, with a net moment of 1.0 μB per formula unit, has a gap that is 0.16 eV narrower.", "The gap in r²SCAN+U+rVV10 may be too narrow, but a U on Mo or W can also open a gap in a crystal that is really a metal."]}, "run_times": {"this_property": ["HSE06 single point with band energies, 2 runs (14 atoms, 24 k-points, bands at 4 k-points, spin-polarised): 30 to 55 s each on 16 vCPUs.", "PBEsol+U single point, 2 runs (14 atoms, 12 k-points, spin-polarised): 12 s each on 4 vCPUs (Intel Xeon).", "PBEsol+U search for the lowest filling of the orbitals (14 atoms, 12 k-points, spin-polarised, light settings): 37 s on 4 vCPUs (Intel Xeon).", "r²SCAN+U+rVV10 single point with independent-particle optics (14 atoms, 120 k-points, 139 bands, k·p interpolation between the k-points, spin-polarised): 82 s on 16 vCPUs (Intel Xeon).", "r²SCAN+U+rVV10 single point with independent-particle optics (14 atoms, 120 k-points, 1 k-point for the optics, 37 empty bands, spin-polarised): 4.1 min on 16 vCPUs (Intel Xeon).", "Together these used 1.9 vCPU-hours."]}}